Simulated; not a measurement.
{"formula": "LaGaTeO6", "space_group": "P-31c", "property": "lattice thermal conductivity", "of": {"temperature_K": 600}, "method": {"name": "the phonons' Boltzmann equation with three-phonon, four-phonon and isotope scattering, and wave-like tunnelling between branches, on forces from r²SCAN", "program": "The DFT code, phono3py 4.13 and FourPhonon 1.3, with our own scripts for the force constants", "known_error": "In our test of r²SCAN near 300 K on 44 crystals that are bonded in three dimensions, it lay typically 13% above single crystals' measured values and 50% above polycrystals', and one in ten was off by a factor of 2."}, "notes": ["The crystal is taken as perfectly ordered, and any mixing of its elements on one kind of site, as in a solid solution, would usually lower the conductivity, and greatly if their masses differ widely.", "The conductivity is a mean over directions, for the perfect lattice as it is at 0 K, whether or not that survives to this temperature.", "The force constants were fitted to the forces in 78 randomly displaced supercells, with Born charges found by perturbation theory with r²SCAN.", "The strongest bonds set the cubic forces' share, which says little of a loosely held atom.", "The carriers' medians are weighted by the heat that each mode carries, and that of the free path needn't be the product of the other two. These medians follow whichever modes still carry the heat, so more scattering can raise them.", "Branches are counted from the lowest at each wavevector.", "The phonons' mesh has 405 wavevectors, and a listed mode's share of the heat is that of all its equivalent wavevectors together. The modes nearest Γ also stand for the longer waves that the mesh misses, so their shares, and those of the lowest frequencies, depend on the mesh.", "Tunnelling between branches is in the conductivity, and is left out of the shares of the heat and of the medians.", "Wavevectors q are in the reciprocal axes of the conventional cell.", "The values leave out spin–orbit coupling.", "The remaining notes are on the crystal's structure and ground state.", "The gap in r²SCAN is typically 20 to 30% too narrow, by our tests."], "caution": "Some of these results are doubtful; see the notes after them.", "values": {"conductivity_W_per_m_K": 3.6, "conductivity_by_axis_W_per_m_K": {"a": 3.9, "b": 3.9, "c": 3.0}, "isotopically_pure_conductivity_W_per_m_K": 3.6, "conductivity_in_100_nm_grains_W_per_m_K": 3.0, "conductivity_by_axis_within_one_100_nm_grain_W_per_m_K": {"a": 3.2, "b": 3.2, "c": 2.5}, "frequency_below_which_heat_is_carried_in_100_nm_grains_cm-1": {"50%": 76, "90%": 279}, "percent_of_heat_by_the_lowest_three_branches_in_100_nm_grains": 52, "lattice_thermal_diffusivity_mm2_per_s": 1.3, "isochoric_heat_capacity_MJ_per_m3_K": 2.85, "heat_carriers": {"median_free_path_nm": 12, "median_speed_km_per_s": 2.9, "median_lifetime_ps": 4.0, "percent_of_heat_capacity_that_carries_half_the_heat": 1.4}, "frequency_below_which_heat_is_carried_cm-1": {"50%": 65, "90%": 226}, "percent_of_heat_by_frequency_cm-1": {"0 to 50": 25, "50 to 100": 47, "100 to 150": 12, "150 to 200": 6, "200 to 250": 1, "250 to 300": 3, "300 to 350": 1, "over 350": 5}, "percent_of_heat_by_branch": {"1": 16, "2": 20, "3": 23, "4": 7, "5": 7, "6": 5, "7 to 54": 22}, "modes_that_carry_the_most_heat": [{"branch": 3, "at": "q = (1/9, 0, 0)", "equivalent_wavevectors": 6, "frequency_cm-1": 54, "speed_km_per_s": 6.3, "lifetime_ps": 12, "percent_of_heat": 7.6}, {"branch": 2, "at": "q = (1/9, 0, 1/5)", "equivalent_wavevectors": 12, "frequency_cm-1": 33, "speed_km_per_s": 3.4, "lifetime_ps": 19, "percent_of_heat": 5.7}, {"branch": 3, "at": "q = (1/9, 0, 1/5)", "equivalent_wavevectors": 12, "frequency_cm-1": 63, "speed_km_per_s": 5.9, "lifetime_ps": 5.5, "percent_of_heat": 4.8}, {"branch": 3, "at": "q = (0, 0, 1/5)", "equivalent_wavevectors": 2, "frequency_cm-1": 35, "speed_km_per_s": 5.4, "lifetime_ps": 34, "percent_of_heat": 4.2}, {"branch": 1, "at": "q = (1/9, 0, 1/5)", "equivalent_wavevectors": 12, "frequency_cm-1": 32, "speed_km_per_s": 3.7, "lifetime_ps": 11, "percent_of_heat": 3.9}, {"branch": 2, "at": "q = (1/9, 0, 0)", "equivalent_wavevectors": 6, "frequency_cm-1": 32, "speed_km_per_s": 3.9, "lifetime_ps": 10.0, "percent_of_heat": 2.3}, {"branch": 5, "at": "q = (1/9, 0, 2/5)", "equivalent_wavevectors": 12, "frequency_cm-1": 82, "speed_km_per_s": 4.6, "lifetime_ps": 3.8, "percent_of_heat": 1.6}, {"branch": 2, "at": "q = (1/9, 0, 2/5)", "equivalent_wavevectors": 12, "frequency_cm-1": 52, "speed_km_per_s": 3.3, "lifetime_ps": 6.9, "percent_of_heat": 1.5}], "heat_capacity_weighted_anharmonic_linewidth_percent_of_frequency": 3.3, "cubic_forces_at_classical_thermal_displacements_percent_of_harmonic": 18, "four_phonon_percent_of_heat_carrying_phonons_scattering": 8, "tunnelling_percent_of_conductivity": 13}, "structure": {"cell": {"a": 5.154, "c": 10.475}, "sites": [["La", "2b", 0, 0, 0], ["Ga", "2c", "1/3", "2/3", 0.25], ["Te", "2d", "2/3", "1/3", 0.25], ["O", "12i", 0.0083, 0.3773, 0.646]], "relaxed_in": "r²SCAN", "starting_structure": "a calculated one from the Alexandria database"}, "ground_state": {"method": "r²SCAN", "program": "dft", "energy_above_hull_meV_per_atom": 0, "magnetic_order": "none"}, "notes_on_the_results": {"notes": ["The conductivity would be 8% higher without four-phonon scattering, and 1% higher in the relaxation-time approximation.", "Our own correction for the longest sound waves, which phono3py's mesh samples poorly, gives 11% of the conductivity.", "The grains' walls are taken to scatter every phonon. The conductivity in grains includes 0.48 W/(m K) of tunnelling, which was calculated again with the walls' scattering added to the modes' widths. The values by axis within one grain include tunnelling.", "Tunnelling isn't calculated again for the mean values without four-phonon scattering and with one isotope of each element, but is held at 0.48 W/(m K).", "By the fitted force constants, the lowest optical mode at Γ is 82 cm⁻¹, moving the atoms mostly perpendicular to c, with 43% of its kinetic energy on Te, 33% on O and 24% on Ga; and the lowest mode of the waves that double the cell, at M, is 33 cm⁻¹, moving the atoms mostly perpendicular to c, with 58% of its kinetic energy on La, 16% on Te and 16% on O. Under 40 cm⁻¹ the fit can be off by tens of cm⁻¹, and can hide a weak instability. A mode can be low because its atoms are heavy, so these shares needn't show which atom is held most loosely.", "A separate calculation of its harmonic spectrum, by frozen waves, found no imaginary mode at its own wavevectors."]}, "run_times": {"this_property": ["Drawing of randomly displaced supercells: 2 s on 4 vCPUs (AMD EPYC).", "r²SCAN single point, 42 runs: from 17 s (54 atoms, 4 k-points) to 40 s (90 atoms, 2 k-points) on 4 vCPUs (AMD EPYC), summing to 21 min.", "r²SCAN single point, 40 runs: from 10 s (72 atoms, 4 k-points) to 28 s (90 atoms, 2×2×2 k-mesh) on 16 vCPUs, summing to 10 min.", "r²SCAN DFPT permittivity and Born charges with their ground state (18 atoms, 48 k-points, further k-points of its own for the field's response): 17 s on 16 vCPUs (AMD EPYC).", "phono3py and FourPhonon, phonon Boltzmann transport with three-phonon scattering and randomly sampled four-phonon processes, after a fit of force constants to given forces (18 atoms, 405 three-phonon q-points): 3.1 min on 16 vCPUs (AMD EPYC).", "Together these used 5.1 vCPU-hours."]}}